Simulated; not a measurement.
{"formula": "CsAs2Se3", "space_group": "Pnma", "property": "point defect", "of": {"defect": "Sb on Se's site", "site": ["Se", "4c", 0.0945, 0.25, 0.5936]}, "method": {"name": "r²SCAN+rVV10 supercell at one k-point, searched from several starting structures in PBEsol, corrected for its size, and set against HSE06's band edges", "program": "VASP 6.6.1, with our DFT code for the band edges and the permittivity, and pydefect 0.10.1 for the correction", "known_error": "Twenty-four acceptors' levels were 0.26 eV from measured ones on average, and mostly too deep, and localised holes were up to 0.8 eV too deep; formation energies were 0.5 eV off for Schottky and Frenkel pairs, nearly all in halides, and a like calculation of neutral oxygen vacancies was 0.8 eV off."}, "notes": ["Charges from +3 to −1 were calculated, in a supercell of 96 atoms whose images lie 14.9 Å apart. There, at one mean-value k-point, away from Γ, VASP relaxed 18 defect structures with PBEsol, and then, with r²SCAN+rVV10, the best at each charge that the defect held. A relaxation stops, often at its first step in the second functional, once it is predicted to gain under 4 meV more in the first or 8 meV in the second, and that gain is counted. One that runs out of steps may have up to 50 meV left. The size correction (after Kumagai and Oba) uses a static permittivity of 10.2 to 16.5 by axis. Of three sites it is on the one that is lowest at a charge of −1, by 0.05 and 0.15 eV in PBEsol. Its other charges were started only there, and on another site its levels may differ. Of the four sites that Se has, only three were calculated.", "The remaining notes are on the crystal's structure and ground state.", "The gap in r²SCAN+rVV10 is typically 20 to 30% too narrow, by our tests."], "caution": "Some of these results are doubtful; see the notes after them.", "structure": {"cell": {"a": 14.734, "b": 7.474, "c": 13.357}, "sites": [["Cs", "4c", 0.0808, 0.25, 0.0964], ["Cs", "4c", 0.4061, 0.25, 0.0886], ["As", "4c", 0.2896, 0.25, 0.434], ["As", "4c", 0.4852, 0.25, 0.7785], ["As", "8d", 0.2439, 0.5812, 0.2275], ["Se", "4c", 0.0945, 0.25, 0.5936], ["Se", "4c", 0.3918, 0.25, 0.57], ["Se", "8d", 0.1151, 0.5117, 0.3372], ["Se", "8d", 0.1396, 0.0085, 0.8545]], "relaxed_in": "r²SCAN+rVV10", "starting_structure": "a calculated one from the Materials Project"}, "values": {"host_band_gap_eV": 2.08, "stable_charges": [2, 1, 0, -1], "transition_levels": [{"charges": "+2/+1", "above_valence_band_eV": 0.39, "below_conduction_band_eV": 1.68}, {"charges": "+1/0", "above_valence_band_eV": 0.79, "below_conduction_band_eV": 1.28}, {"charges": "0/-1", "above_valence_band_eV": 0.84, "below_conduction_band_eV": 1.23, "kind": "hole localised at the defect"}], "formation_energy_with_fermi_level_at_valence_band_top_eV": {"+3": 0.8, "+2": 0.6, "+1": 1.0, "0": 1.79, "-1": 2.63}, "formation_energy_with_fermi_level_in_mid_gap_eV": 1.6, "growth_for_these_energies": {"favours_the_defect": "most", "chemical_potentials_from_elements_at_0_K_eV": {"Sb": -0.32, "Se": -0.32}, "in_equilibrium_with": ["elemental As", "solid CsSbSe₂ from the Materials Project"]}, "unpaired_electrons": {"+2": 1, "+1": 0, "0": 1, "-1": 0}, "capture_of_a_carrier": {"charge_before": 0, "captures": "electron", "zero_phonon_line_eV": 1.23, "relaxation_energy_eV": 0.27, "mean_phonon_energy_meV": 18, "huang_rhys_factor": 15.0, "classical_barrier_to_nonradiative_capture_eV": 0.84, "emission_peak_if_radiative_eV": 0.96, "emission_width_at_300_K_eV": 0.29}}, "ground_state": {"method": "r²SCAN+rVV10", "program": "our DFT code", "energy_above_hull_meV_per_atom": 0, "magnetic_order": "none"}, "notes_on_the_results": {"notes": ["Aligned by the mean electrostatic potential, HSE06's valence-band top lies 0.19 eV below r²SCAN+rVV10's, and its conduction-band bottom 0.23 eV above r²SCAN+rVV10's, whose gap is 1.67 eV with the supercell's settings. Unless it is said below, a deep level stays put while those edges move, so its depth changes by that edge's shift.", "At the level (0/−1) the hole is localised on and around one Sb (one with 1 As neighbour). Its energy is taken from the orbital that it empties, in the distorted cell with that orbital filled, since r²SCAN would spread it out, and moves with the valence-band top from r²SCAN to HSE06.", "At a charge of −1, it has 3 As at 2.64 to 2.90 Å, where Se had 1 As at 2.35 Å, and lies 0.3 Å off the site. At a charge of +1, it has 2 As at 2.64 to 3.04 Å and 1 Se at 2.64 Å, where Se had 2 As at 2.35 to 3.23 Å, and lies 0.3 Å off the site, and one Se atom has moved 1.2 Å towards the defect's site. At a charge of +2, with one unpaired electron and 46% of the atoms' spin on one Sb, it has 1 Se at 2.58 Å and 1 As at 2.67 Å, where Se had 1 As at 2.35 Å, and lies 0.4 Å off the site, and one Se atom has moved 1.3 Å towards the defect's site. At a charge of 0 the defect has the localised hole. 41% of its orbital is on one Sb, with 19% on one Se and 9% on one As, up to 5.5 Å away. The Sb's bond to As, of 2.64 Å, lengthens by 0.04 Å. Another bond of 2.83 Å, between one As and one Se, shortens by 0.30 Å.", "At a charge of +3 it or the atoms near it can rearrange, but the best such structure that was found misses being stable by 0.19 eV where it comes nearest: it has 2 Se at 2.59 to 2.79 Å and 1 As at 2.65 Å, where Se had 1 As at 2.35 Å, and lies 0.7 Å off the site, and 2 Se atoms have moved 0.8 to 1.0 Å towards the defect's site.", "At a charge of 0 the defect can capture an electron from the conduction-band bottom, which frees 1.23 eV. The atoms then move, by 3.9 amu^½ Å in mass-weighted distance, and give 0.27 eV to phonons, so the emission peaks at 0.96 eV. Of that relaxation, 0.08 eV is the correction for the cell's size, mostly for the ions' polarisation beyond it. The motion and its forces are only those within the cell. By the forces that set off that motion, the phonons' mean energy is 18 meV, and so the Huang–Rhys factor is 15. That makes the band 0.17 eV wide at half its height in the cold, and 0.29 eV at 300 K. The two states' parabolas cross 0.84 eV up, which is the classical barrier to capture without light. Any error in HSE06's gap passes into these energies. Stiff modes rule the phonons' mean energy, so the Huang–Rhys factor is a lower bound. In our tests in GaN, this method's emission peaks were 0.15 to 0.9 eV too low.", "Whether the perfect crystal traps a hole as deeply isn't known.", "The charge 0 is stable by only 0.03 eV, which is within this method's error, so it may not be stable at all. Only the nearest neighbours are listed, so longer bonds may be left out."]}, "run_times": {"this_property": ["Our DFT code, r²SCAN single point, 2 runs (48 atoms): 22 s (12 k-points) and 33 s (45 k-points) on 16 vCPUs (AMD EPYC).", "Our DFT code, r²SCAN single point with band energies, 3 runs (48 atoms): from 36 s (16 k-points, bands at 4 k-points) to 1.9 min (12 k-points, bands at 57 k-points) on 16 vCPUs (AMD EPYC), summing to 4.0 min.", "Our DFT code, HSE06 single point with band energies (48 atoms, 4 k-points, bands at 3 k-points): 1.9 h on 32 vCPUs (AMD EPYC).", "Our DFT code, r²SCAN DFPT Γ-point phonons, permittivity and Born charges with their ground state (48 atoms, 12 k-points, further k-points of its own for the field's response): 8.6 min on 16 vCPUs (AMD EPYC).", "pydefect, finite-size charge corrections, 48 runs: 2 to 6 s each on 4 vCPUs, summing to 2.9 min.", "Its runs, timed or not, include those on the perfect crystal, and any on an element, but not those behind its hull of competing phases."]}}